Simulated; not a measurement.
{"formula": "W3MoSe8", "space_group": "P-6m2", "property": "dielectric response", "method": {"name": "r²SCAN perturbation theory for the field, and r²SCAN+rVV10 finite displacements for the vibrations, at 0 K", "program": "dft"}, "notes": ["In our tests on crystals that have gaps under 1.5 eV and no Pb or Bi, the electronic permittivity was up to 40% off.", "The indices and the reflectance, at normal incidence, hold well below the gap and above the vibrations, and the polarisability is by Clausius and Mossotti's relation. A single permittivity is a mean over directions, and the single index and the reflectance follow from the mean electronic permittivity. The principal indices are listed lowest first, and the birefringence is their spread.", "Tensors have x along a and y in the plane of a and b, and a Born tensor is that of the atom at its site's listed position, with a row for each direction of the field. An element's sites are numbered in the structure's order.", "The listed frequencies are harmonic, at Γ and transverse, with each degenerate set given once. Stability away from Γ wasn't calculated.", "The static permittivity is for a cell that keeps its shape, so it leaves out any part from a piezoelectric strain.", "The values leave out spin–orbit coupling."], "caution": "Some of these results are doubtful; see the notes after them.", "values": {"static_permittivity": 12.2, "electronic_permittivity": 12.0, "ionic_permittivity": 0.17, "refractive_index": 3.46, "principal_refractive_indices": [2.536, 3.846, 3.846], "birefringence": 1.31, "reflectance_below_the_gap": 0.305, "electronic_polarisability_Å3_per_formula_unit": 46.5, "static_permittivity_tensor": [[15.0, 0, 0], [0, 15.0, 0], [0, 0, 6.47]], "electronic_permittivity_tensor": [[14.8, 0, 0], [0, 14.8, 0], [0, 0, 6.43]], "born_charges_e": [{"site": "W1", "mean": -0.92, "tensor": [[-1.07, 0, 0], [0, -1.07, 0], [0, 0, -0.6]]}, {"site": "W2", "mean": -0.92, "tensor": [[-1.08, 0, 0], [0, -1.08, 0], [0, 0, -0.61]]}, {"site": "Mo", "mean": -1.32, "tensor": [[-1.62, 0, 0], [0, -1.62, 0], [0, 0, -0.71]]}, {"site": "Se1", "mean": 0.46, "tensor": [[0.54, 0, 0], [0, 0.54, 0], [0, 0, 0.3]]}, {"site": "Se2", "mean": 0.46, "tensor": [[0.54, 0, 0], [0, 0.54, 0], [0, 0, 0.29]]}, {"site": "Se3", "mean": 0.46, "tensor": [[0.54, 0, 0], [0, 0.54, 0], [0, 0, 0.3]]}, {"site": "Se4", "mean": 0.66, "tensor": [[0.81, 0, 0], [0, 0.81, 0], [0, 0, 0.37]]}], "infrared_active_frequencies_cm-1": [16, 23, 28, 39, 175, 248, 248, 253, 287, 308, 310, 355], "permittivity_that_each_adds": [0.0, 0.0, 0.0, 0.0, 0.0, 0.04, 0.05, 0.0, 0.07, 0.01, 0.0, 0.0], "other_optical_frequencies_cm-1": [15, 26, 169, 175, 176, 245, 248, 251, 254, 309], "highest_polar_longitudinal_frequency_cm-1": 355}, "structure": {"cell": {"a": 3.301, "c": 26.27}, "sites": [["W", "1a", 0, 0, 0], ["W", "2h", "1/3", "2/3", 0.2502], ["Mo", "1b", 0, 0, 0.5], ["Se", "2g", 0, 0, 0.1868], ["Se", "2g", 0, 0, 0.3136], ["Se", "2h", "1/3", "2/3", 0.0634], ["Se", "2h", "1/3", "2/3", 0.4369]], "relaxed_in": "r²SCAN+rVV10", "starting_structure": "a calculated one from the Alexandria database"}, "ground_state": {"method": "r²SCAN+rVV10", "program": "dft", "energy_above_hull_meV_per_atom": 1, "magnetic_order": "none"}, "notes_on_the_results": {"notes": ["The least direct gap is only 1.32 eV in r²SCAN, whose gaps are usually too narrow, so the electronic permittivity and the figures that follow from it may be too large. In our tests r²SCAN's ε∞ was 7% above measurement in GaAs, but 29% in Cu₂O, whose band edge has d states.", "Of the 0.17 that the ions add to the mean permittivity, 0.07 comes from the vibration at 287 cm⁻¹ (kinetic energy 62% Mo and 38% Se), 0.05 from that at 248 cm⁻¹ (54% Se and 46% W) and 0.04 from that at 248 cm⁻¹ (54% Se and 46% W). The polar vibrations' mean frequency, weighted by what each adds and taken over inverse squares, is 267 cm⁻¹. That leaves out those under 248 cm⁻¹, which together add under 0.01.", "The lowest optical vibration's kinetic energy is 54% W and 46% Se, and the highest one's 62% Mo and 38% Se.", "The lowest frequency is too near zero to tell whether the crystal would distort, since for such a vibration a real one under 20 cm⁻¹ can't be told from an imaginary one.", "The remaining notes are on the crystal's structure and ground state.", "The crystal's relaxation began in space group P3m1 with 12 atoms in the primitive cell, and ended within 0.03 Å of the higher symmetry of space group P-6m2.", "At its size, the gap in r²SCAN+rVV10 is typically 20 to 40% too narrow, by our tests, and can be under half the real one."], "on_the_method": {"known_error": "In our tests against measurements, in r²SCAN, electronic permittivities over 5, in transition metals' compounds, were typically 16% too high (12 crystals), and static ones under 20 in those compounds were 13% off (10, mostly measured at room temperature)."}}, "run_times": {"this_property": ["r²SCAN+rVV10 finite-difference Γ-point phonons with their ground state (12 atoms, 200 k-points): 2.4 min on 16 vCPUs (AMD EPYC).", "r²SCAN DFPT permittivity and Born charges with their ground state (12 atoms, 200 k-points, 200-point k-mesh for the density and further k-points of its own for the field's response): 64 s on 16 vCPUs (AMD EPYC).", "Together these used 56 vCPU-minutes."]}}